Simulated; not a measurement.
{"formula": "KSm(SO4)2·H2O", "space_group": "P2_1/c", "property": "band gap", "method": {"name": "HSE06, without phonons or spin–orbit coupling", "program": "our DFT code"}, "notes": ["Real 4f levels can lie within the gap, and absorb light below it.", "The remaining notes are on the crystal's structure and ground state.", "Sm is calculated as trivalent, with its 4f electrons held in the core, so their moment and levels are left out. Its PAW file is pslibrary's, regenerated with an added f projector that was set by agreement with VASP.", "Sm's empty 4f level may really lie below the conduction band, and narrow the gap."], "values": {"band_gap_eV": 7.53, "gap_type": "direct", "valence_top_at": "Γ", "conduction_bottom_at": "Γ", "least_direct_gap_eV": 7.53}, "structure": {"cell": {"a": 9.995, "b": 8.466, "c": 10.274, "beta": 118.54}, "sites": [["K", "4e", 0.2144, 0.1863, 0.1907], ["Sm", "4e", 0.265, 0.658, 0.033], ["H", "4e", 0.2765, 0.5166, 0.4301], ["H", "4e", 0.4064, 0.5018, 0.5923], ["S", "4e", 0.0499, 0.6307, 0.1766], ["S", "4e", 0.4794, 0.6832, 0.8896], ["O", "4e", 0.0539, 0.7447, 0.0683], ["O", "4e", 0.0695, 0.7124, 0.3111], ["O", "4e", 0.0988, 0.0502, 0.3896], ["O", "4e", 0.1774, 0.5185, 0.2129], ["O", "4e", 0.3048, 0.545, 0.5321], ["O", "4e", 0.3309, 0.6013, 0.8359], ["O", "4e", 0.4049, 0.079, 0.6143], ["O", "4e", 0.4603, 0.6813, 0.2904], ["O", "4e", 0.476, 0.2612, 0.959]], "relaxed_in": "r²SCAN", "starting_structure": "a calculated one from the Materials Project"}, "ground_state": {"method": "r²SCAN", "program": "our DFT code", "energy_above_hull_meV_per_atom": 2, "band_gap_eV": 6.38, "magnetic_order_without_4f_moments": "none"}, "notes_on_the_results": {"on_the_method": {"known_error": "In our tests on 19 crystals other than halides to which it gave over 6 eV, HSE06 missed the measured gap, mostly an edge of absorption, by 0.65 eV on average, and was usually too narrow."}}, "run_times": {"this_property": ["Our DFT code, HSE06 single point with band energies (60 atoms, 8 k-points, bands at 4 k-points): 5.7 min on 32 vCPUs (AMD EPYC)."]}}